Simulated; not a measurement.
{"formula": "Li2AcRhH8", "space_group": "P-3m1", "property": "effective masses", "method": {"name": "r²SCAN without spin–orbit coupling or phonons, as the bare bands' conductivity masses, averaged over each edge's carriers at 300 K", "program": "The DFT code and BoltzTraP2 26.3.1", "known_error": "We have no test on the edges of a gap that may lie between d levels, whose masses depend strongly on the functional."}, "notes": ["A carrier's mass is the harmonic mean over directions.", "The distance to the next band is the least at one k-point, among the states within 0.1 eV of the edge.", "The remaining notes are on the crystal's structure and ground state.", "The gap in r²SCAN is typically 20 to 30% too narrow, by our tests."], "structure": {"cell": {"a": 4.588, "c": 6.521}, "sites": [["Li", "2d", "1/3", "2/3", 0.3968], ["Ac", "1a", 0, 0, 0], ["Rh", "1b", 0, 0, 0.5], ["H", "2d", "1/3", "2/3", 0.0694], ["H", "6i", 0.167, 0.833, 0.6484]], "relaxed_in": "r²SCAN", "starting_structure": "a calculated one from the Alexandria database"}, "values": {"electron_mass_mₑ": 0.51, "electron_masses_by_direction_mₑ": {"in the ab plane": 0.56, "along c": 0.43}, "electron_density_of_states_mass_mₑ": 1.1, "effective_density_of_conduction_states_at_300_K_per_cm3": 2.8e+19, "conduction_bottom_at": "M", "distance_to_the_next_conduction_band_eV": 1.74, "hole_mass_mₑ": 0.67, "hole_masses_by_direction_mₑ": {"in the ab plane": 0.47, "along c": 3.9}, "hole_density_of_states_mass_mₑ": 0.9, "effective_density_of_valence_states_at_300_K_per_cm3": 2.2e+19, "valence_top_at": "Γ", "distance_to_the_next_valence_band_eV": 0.2}, "ground_state": {"method": "r²SCAN", "program": "dft", "energy_above_hull_meV_per_atom": 0, "magnetic_order": "none"}, "run_times": {"this_property": ["r²SCAN single point with band energies (12 atoms, 100 k-points, bands at 62 k-points): 8 s on 4 vCPUs (AMD EPYC).", "r²SCAN single point with band energies, 4 runs (12 atoms, 100 k-points): from 4 s (bands at 185 k-points) to 8 s (bands at 320 k-points) on 16 vCPUs (AMD EPYC), summing to 24 s.", "BoltzTraP2, band interpolation and Boltzmann transport (12 atoms, 4 bands, 461 irreducible k-points): 6 s on 4 vCPUs (AMD EPYC).", "Together these used 7.3 vCPU-minutes."]}}